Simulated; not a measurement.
{"formula": "Ti2PtCu3", "space_group": "Fddd", "property": "plasma frequency and Fermi velocity", "method": {"name": "r²SCAN", "program": "The DFT code and BoltzTraP2 26.3.1", "known_error": "In our tests on 28 metals, its plasma frequencies missed the measured ones by 13% in the median and were mostly too high, most of all in the magnets Fe and FeSn, at 1.7 and 2.6 times the measured."}, "notes": ["BoltzTraP2 interpolated the bands from 221 irreducible k-points. The sums over the Fermi surface are at 300 K, without spin–orbit coupling. The plasma frequency is Drude's, unscreened. All electrons are taken to have one mean free path λ, which isn't calculated. Correlations that make electrons heavier are left out."], "values": {"plasma_frequency_eV": 2.25, "rms_fermi_velocity_1e5_m_per_s": 2.51, "resistivity_times_mean_free_path_1e-16_ohm_m2": 30.0, "lowest_plasma_frequency_eV": 1.83, "highest_plasma_frequency_eV": 2.45, "resistivity_times_mean_free_path_along_best_axis_1e-16_ohm_m2": 27.3, "resistivity_times_mean_free_path_along_worst_axis_1e-16_ohm_m2": 33.8}, "structure": {"origin_choice": 2, "cell": {"a": 5.565, "b": 7.287, "c": 16.271}, "sites": [["Ti", "16g", 0.125, 0.125, 0.3011], ["Pt", "8a", 0.125, 0.125, 0.125], ["Cu", "8b", 0.125, 0.125, 0.625], ["Cu", "16g", 0.125, 0.125, 0.4651]], "relaxed_in": "r²SCAN", "starting_structure": "a calculated one from the Alexandria database"}, "ground_state": {"method": "r²SCAN", "program": "dft", "energy_above_hull_meV_per_atom": 69, "magnetic_order": "none"}, "notes_on_the_results": {"notes": ["The plasma frequency is 2.45 eV along a, 2.41 along c and 1.83 along b, with a root mean square of 2.25. On their own k-mesh, these sums have 0.42 states per eV and atom at the Fermi level.", "The resistivity times λ is 27.3 × 10⁻¹⁶ Ω m² along a, 29.6 along c and 33.8 along b, with a harmonic mean of 30.0."]}, "run_times": {"this_property": ["r²SCAN single point with band energies, 3 runs (12 atoms, 252 k-points): from 16 s (bands at 90 k-points) to 21 s (bands at 320 k-points) on 16 vCPUs, summing to 58 s.", "BoltzTraP2, band interpolation and Boltzmann transport, 2 runs (12 atoms, 8 bands): 3 s (90 irreducible k-points) and 3 s (221 irreducible k-points) on 4 vCPUs (AMD EPYC).", "Together these used 16 vCPU-minutes."]}}